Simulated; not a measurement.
{"formula": "LiAlTe2", "space_group": "I-42d", "property": "self-trapping of a carrier as a small polaron", "of": {"carrier": "hole"}, "method": {"name": "r²SCAN+rVV10 supercell at one k-point, searched from several distortions in PBEsol, with the carrier's self-interaction avoided by taking its energy from an orbital of the distorted, neutral cell and its forces from a run with a twentieth of it, and corrected for the cell's size", "program": "VASP 6.6.1, with our DFT code for the permittivities, and pydefect 0.10.1 for the correction", "known_error": "In 34 cases in oxides and halides, of which only three were free holes, it agreed with measurement on whether a carrier traps itself."}, "notes": ["A starting distortion around a single atom was calculated for Te, and for no other element.", "The values leave out spin–orbit coupling.", "The remaining notes are on the crystal's structure and ground state.", "The gap in r²SCAN+rVV10 is typically 20 to 30% too narrow, by our tests.", "With spin–orbit coupling a gap in r²SCAN+rVV10 is usually too narrow, so it needn't be nearer the real one than the gap without."], "structure": {"cell": {"a": 6.35, "c": 11.766}, "sites": [["Li", "4a", 0, 0, 0], ["Al", "4b", 0, 0, 0.5], ["Te", "8d", 0.2669, 0.25, 0.125]], "relaxed_in": "r²SCAN+rVV10", "starting_structure": "a measured one from the Crystallography Open Database"}, "values": {"trapping_energy_eV": 0.0}, "ground_state": {"method": "r²SCAN+rVV10", "program": "our DFT code", "energy_above_hull_meV_per_atom": 0, "magnetic_order": "none"}, "notes_on_the_results": {"notes": ["The supercell has 48 atoms, and its images lie 11.6 Å apart. In that cell, at one mean-value k-point, away from Γ, VASP relaxed three starting distortions with PBEsol, and then with r²SCAN+rVV10 the two lowest that stayed localised. In r²SCAN+rVV10, at that k-point, the undistorted cell's highest filled orbital is 95% on Te, counting only what lies within spheres about the atoms. The hole's level is the energy of the highest filled orbital of the distorted, neutral cell.", "A localised hole is only metastable, and costs 0.11 eV more than a free one at the valence-band top. So the trapping energy is given as 0. Its level lies 0.38 eV above that edge, and the distortion costs 0.49 eV.", "The carrier is shared by two Te, which close from 4.34 to 3.87 Å and hold 36% and 34% of its orbital.", "These energies already include pydefect's correction for the cell's small size, mostly for the ions' polarisation beyond it. It lowers the hole's energy by 0.10 eV and deepens its level by 0.18 eV, but those parts depend on the supercell, and only the totals belong to the crystal. The correction uses a high-frequency permittivity of 5.5 to 5.8 by axis, and a static permittivity of 7.4 to 8.0 by axis."]}, "run_times": {"this_property": ["Our DFT code, r²SCAN single point, 2 runs (8 atoms): 8 s (36 k-points) and 10 s (200 k-points) on 4 vCPUs (AMD EPYC).", "Our DFT code, r²SCAN single point with band energies, 2 runs (8 atoms, 36 k-points): 7 s (bands at 10 k-points) and 14 s (bands at 49 k-points) on 4 vCPUs (AMD EPYC).", "Our DFT code, r²SCAN DFPT Γ-point phonons, permittivity and Born charges with their ground state (8 atoms, 75 k-points, further k-points of its own for the field's response): 36 s on 16 vCPUs (AMD EPYC).", "pydefect, finite-size charge corrections, 5 runs: 2 to 5 s each on 4 vCPUs (AMD EPYC), summing to 19 s."]}}